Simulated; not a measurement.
{"material": "amorphous GaNbO₄ on GaN", "family": "amorphous insulators on GaN and silicon carbide", "design": {"channel": "GaN", "host": "Nb", "guest": "Ga", "share": 0.5, "nitrogen": 0}, "what": "one cell of amorphous GaNbO₄", "formula": "Ga18Nb18O72", "method": "Quenched from the melt with the learned potential PET-MAD, which also gave the vibrations, and relaxed with its cell in r²SCAN (our DFT code). The gap with vibrations is from one snapshot, so its difference from the gap at rest is noisy. A gap is at Γ. It passes over one filled level for every 20 anions, and up to as many empty ones that are spread over fewer than ten atoms. The number of empty levels that are passed over is 0 in r²SCAN, 0 in HSE06, and in dielectric-dependent PBE0 0 at rest and 1 in the snapshot. So those four gaps may not all end on the same level. With no empty level passed over in each, and the same filled ones, the gaps would be 3.47, 4.58, 5.63 and 5.12 eV. Our DFT code is version 0.2.0, and VASP is version 6.6.1, in our patched build r10. PET-MAD gives forces in two ways, as the gradient of its energy and by a quicker direct prediction, which needn't agree with it. This cell was quenched with the gradient, and the glasses in the method's own check against measurements with the direct forces. The optical permittivity is from r²SCAN in VASP.", "check_against_measurements": {"summary": "Barriers for holes were compared with 18 photoemission values from three groups, mostly of simple oxides on GaN. A change of insulator within one group's values was 0.63 eV off, against 1.03 eV for predicting no change, but among the metal oxides alone it was hardly better than predicting no change. Barriers for electrons failed the same check (1.6 eV off, no better than no change), and oxynitrides, the interface's own dipole and the other properties are unchecked.", "properties": {"barrier for holes": {"bar": "missed, with an error in a change of 0.63 eV, where 0.5 was allowed and predicting no change gives 1.03", "least_change_taken_as_resolved": "0.65 eV"}}, "failed": {"barrier for electrons": "an error in a change of 1.63 eV, against a bar of 0.50 and 1.60 for predicting no change"}}, "known_limit": "Against 12 measured cases on GaN and SiC, ten of this method's conduction edges were within about 0.8 eV, as often high as low. MgO's was about 3 eV too low, and that of an oxide of Al and Ti 1.5 eV too high. So a change in the barrier for electrons between insulators was no better than predicting none.", "caveats": ["By our own rule, a cell is partly crystallised if its cations' strongest Bragg peak is over half a perfect crystal's. Glassy ones have 0.15 to 0.4 of it, and some lie between.", "The hybrid's gaps of these glasses can miss those of real films by about 2 eV either way. Silica's is 9.9 eV against a measured 8.9 (Afanas'ev and Stesmans, 2000), and MgO's barriers on GaN are 2.3 eV for holes and 0.1 for electrons, against a measured 1.2 and 2.8 (Supardan and colleagues, 2019)."], "quench_ps": 13.8, "partly_crystallised": false, "density_g_cm3": 4.017, "optical_permittivity_zz": 3.574, "gap_ev": {"r2scan": 3.472, "hse06": 4.579, "dielectric_dependent_pbe0": 5.628, "dielectric_dependent_pbe0_with_vibrations": 5.441}, "cations": {"Ga": {"anions_around": 4.111, "median_bond_angstrom": 1.864}, "Nb": {"anions_around": 5.278, "median_bond_angstrom": 1.922}}, "largest_force_left_ev_angstrom": 0.061, "structure_from_learned_potential": {"lattice_angstrom": [[11.916, 0.0, 0.0], [0.0, 11.916, 0.0], [0.0, 0.0, 11.916]], "sites_fractional": [["Nb", 0.8598, 0.9485, 0.5048], ["O", 0.2233, 0.3377, 0.435], ["O", 0.7824, 0.4685, 0.8416], ["Nb", 0.6087, 0.2568, 0.0552], ["Ga", 0.9276, 0.4306, 0.2205], ["Nb", 0.5493, 0.7717, 0.888], ["O", 0.8595, 0.7934, 0.8603], ["Nb", 0.3835, 0.868, 0.6852], ["Ga", 0.5583, 0.246, 0.4155], ["O", 0.8156, 0.8558, 0.3882], ["Ga", 0.02, 0.6771, 0.2769], ["O", 0.1076, 0.6416, 0.5594], ["O", 0.9721, 0.2607, 0.5303], ["Ga", 0.1232, 0.2943, 0.5581], ["Ga", 0.1737, 0.5164, 0.1502], ["Ga", 0.8433, 0.8781, 0.7409], ["Nb", 0.5558, 0.7265, 0.1496], ["O", 0.3142, 0.4219, 0.8621], ["Ga", 0.2615, 0.4672, 0.713], ["O", 0.3388, 0.2367, 0.7491], ["O", 0.4583, 0.6384, 0.8774], ["O", 0.1942, 0.9177, 0.2007], ["O", 0.8604, 0.6354, 0.9902], ["Nb", 0.0686, 0.3261, 0.0224], ["O", 0.4658, 0.7844, 0.5567], ["O", 0.625, 0.341, 0.1825], ["Ga", 0.4301, 0.1586, 0.6565], ["O", 0.2007, 0.239, 0.9696], ["O", 0.2272, 0.5966, 0.7852], ["O", 0.7553, 0.0669, 0.5506], ["O", 0.0497, 0.5235, 0.2512], ["O", 0.8947, 0.4797, 0.5669], ["O", 0.5996, 0.9024, 0.1882], ["O", 0.2459, 0.9345, 0.9954], ["Nb", 0.876, 0.7917, 0.0377], ["O", 0.3849, 0.861, 0.8429], ["O", 0.5938, 0.1258, 0.3374], ["O", 0.6464, 0.7395, 0.4577], ["O", 0.7765, 0.0139, 0.7852], ["Ga", 0.4268, 0.7955, 0.4056], ["O", 0.6087, 0.1075, 0.0966], ["O", 0.485, 0.7235, 0.2864], ["O", 0.5738, 0.1507, 0.7147], ["O", 0.5673, 0.5738, 0.1271], ["Nb", 0.3958, 0.9679, 0.9921], ["O", 0.6809, 0.3293, 0.4922], ["O", 0.4159, 0.9443, 0.3566], ["O", 0.3925, 0.0123, 0.6448], ["O", 0.3998, 0.0047, 0.147], ["Ga", 0.2222, 0.2629, 0.2925], ["O", 0.9761, 0.3028, 0.1428], ["O", 0.5486, 0.8261, 0.7294], ["Ga", 0.1132, 0.0715, 0.47], ["O", 0.1687, 0.1533, 0.583], ["O", 0.6761, 0.6786, 0.7804], ["Nb", 0.7237, 0.1254, 0.6945], ["O", 0.7175, 0.7197, 0.2011], ["O", 0.1209, 0.4173, 0.6551], ["O", 0.2294, 0.7213, 0.9645], ["O", 0.6602, 0.752, 0.9946], ["O", 0.8925, 0.6339, 0.3702], ["O", 0.7226, 0.2655, 0.9524], ["Ga", 0.5229, 0.0204, 0.2555], ["O", 0.472, 0.3015, 0.9886], ["O", 0.9706, 0.3007, 0.9023], ["O", 0.0259, 0.8451, 0.0027], ["O", 0.9483, 0.9097, 0.6295], ["O", 0.5605, 0.9385, 0.938], ["Nb", 0.1688, 0.7688, 0.4934], ["Nb", 0.2736, 0.0135, 0.2959], ["Nb", 0.6228, 0.7258, 0.6144], ["Nb", 0.8507, 0.3501, 0.4999], ["O", 0.0906, 0.4762, 0.0156], ["O", 0.3421, 0.16, 0.2803], ["Ga", 0.3656, 0.3635, 0.4932], ["Nb", 0.3391, 0.2645, 0.9021], ["O", 0.9321, 0.7593, 0.178], ["Ga", 0.0213, 0.5426, 0.6361], ["O", 0.3049, 0.5378, 0.0673], ["Ga", 0.6588, 0.9627, 0.058], ["O", 0.1954, 0.3568, 0.1772], ["O", 0.7538, 0.8235, 0.6211], ["O", 0.2079, 0.9498, 0.437], ["Ga", 0.606, 0.477, 0.4673], ["O", 0.2417, 0.8271, 0.6352], ["O", 0.8037, 0.2576, 0.717], ["Ga", 0.8284, 0.3263, 0.8572], ["O", 0.3675, 0.4552, 0.61], ["O", 0.1532, 0.6876, 0.1706], ["O", 0.6106, 0.5685, 0.5895], ["O", 0.4902, 0.3942, 0.4007], ["O", 0.8747, 0.3712, 0.3536], ["O", 0.4404, 0.2248, 0.5205], ["O", 0.3916, 0.1057, 0.9234], ["Nb", 0.7606, 0.7046, 0.3483], ["O", 0.1451, 0.1276, 0.325], ["O", 0.0615, 0.7832, 0.3835], ["O", 0.9443, 0.6099, 0.7489], ["Nb", 0.161, 0.8156, 0.072], ["Nb", 0.3115, 0.5932, 0.9217], ["Ga", 0.6745, 0.489, 0.2], ["O", 0.6779, 0.5444, 0.3492], ["O", 0.4522, 0.7863, 0.0399], ["O", 0.968, 0.0318, 0.4401], ["O", 0.8127, 0.4877, 0.1462], ["O", 0.8044, 0.9303, 0.0507], ["O", 0.2906, 0.7209, 0.4162], ["Nb", 0.8192, 0.6191, 0.8401]]}, "structure_after_r2scan": {"lattice_angstrom": [[12.068, 0.065, -0.068], [0.065, 11.765, -0.118], [-0.068, -0.118, 11.879]], "sites_fractional": [["Nb", 0.8634, 0.9505, 0.5048], ["O", 0.2248, 0.3403, 0.4362], ["O", 0.7864, 0.4732, 0.8406], ["Nb", 0.6081, 0.2563, 0.0455], ["Ga", 0.9307, 0.426, 0.2253], ["Nb", 0.5503, 0.7673, 0.8863], ["O", 0.8531, 0.8013, 0.8635], ["Nb", 0.3813, 0.8649, 0.685], ["Ga", 0.5593, 0.244, 0.4178], ["O", 0.8115, 0.8551, 0.3919], ["Ga", 0.0162, 0.6766, 0.279], ["O", 0.1107, 0.639, 0.5572], ["O", 0.9785, 0.2603, 0.528], ["Ga", 0.1268, 0.2966, 0.5581], ["Ga", 0.1729, 0.5164, 0.1513], ["Ga", 0.8395, 0.8841, 0.7423], ["Nb", 0.5565, 0.7254, 0.1476], ["O", 0.3095, 0.4237, 0.8637], ["Ga", 0.2613, 0.4706, 0.7145], ["O", 0.3389, 0.2349, 0.7487], ["O", 0.4621, 0.6329, 0.879], ["O", 0.1941, 0.9175, 0.2012], ["O", 0.8631, 0.6394, 0.9909], ["Nb", 0.0677, 0.3231, 0.0223], ["O", 0.4615, 0.7783, 0.5573], ["O", 0.6298, 0.3395, 0.1745], ["Ga", 0.4316, 0.1587, 0.6547], ["O", 0.1989, 0.2388, 0.9662], ["O", 0.2343, 0.6052, 0.7864], ["O", 0.7588, 0.0712, 0.5483], ["O", 0.0503, 0.5218, 0.2549], ["O", 0.8968, 0.4803, 0.5678], ["O", 0.5988, 0.9006, 0.1865], ["O", 0.242, 0.9349, 0.9972], ["Nb", 0.8764, 0.7973, 0.0403], ["O", 0.3819, 0.8546, 0.843], ["O", 0.593, 0.1225, 0.3361], ["O", 0.6413, 0.7412, 0.4574], ["O", 0.7763, 0.0243, 0.7842], ["Ga", 0.4263, 0.7892, 0.4051], ["O", 0.6045, 0.1083, 0.0901], ["O", 0.4863, 0.7202, 0.2838], ["O", 0.5754, 0.158, 0.7091], ["O", 0.5737, 0.5712, 0.1218], ["Nb", 0.3897, 0.9617, 0.9929], ["O", 0.683, 0.3264, 0.4911], ["O", 0.4171, 0.9407, 0.3589], ["O", 0.3958, 0.01, 0.6467], ["O", 0.3975, 0.0007, 0.15], ["Ga", 0.2215, 0.2637, 0.293], ["O", 0.9829, 0.2979, 0.1465], ["O", 0.5456, 0.826, 0.7296], ["Ga", 0.1149, 0.0719, 0.4683], ["O", 0.1738, 0.1541, 0.5821], ["O", 0.6758, 0.681, 0.7827], ["Nb", 0.7238, 0.1337, 0.6907], ["O", 0.7176, 0.7185, 0.2033], ["O", 0.1218, 0.4208, 0.6577], ["O", 0.2279, 0.7214, 0.9692], ["O", 0.6593, 0.7523, 0.9971], ["O", 0.8911, 0.6348, 0.3713], ["O", 0.717, 0.2628, 0.9382], ["Ga", 0.5192, 0.0159, 0.2572], ["O", 0.4698, 0.3024, 0.9847], ["O", 0.9662, 0.2983, 0.9049], ["O", 0.023, 0.8486, 0.0032], ["O", 0.9445, 0.9111, 0.6338], ["O", 0.5562, 0.9353, 0.937], ["Nb", 0.1716, 0.7656, 0.4912], ["Nb", 0.2763, 0.0124, 0.2977], ["Nb", 0.6222, 0.7275, 0.6142], ["Nb", 0.8533, 0.3468, 0.5032], ["O", 0.0883, 0.4749, 0.0176], ["O", 0.342, 0.1599, 0.2854], ["Ga", 0.3675, 0.3648, 0.493], ["Nb", 0.3366, 0.2622, 0.902], ["O", 0.9322, 0.7634, 0.1802], ["Ga", 0.0219, 0.5466, 0.636], ["O", 0.3034, 0.5386, 0.0696], ["Ga", 0.6548, 0.961, 0.056], ["O", 0.1988, 0.3567, 0.1769], ["O", 0.7503, 0.8249, 0.6241], ["O", 0.2105, 0.9488, 0.4349], ["Ga", 0.6101, 0.4746, 0.4659], ["O", 0.2401, 0.8305, 0.6307], ["O", 0.8061, 0.2666, 0.7079], ["Ga", 0.8274, 0.3277, 0.8554], ["O", 0.3667, 0.4565, 0.6126], ["O", 0.1482, 0.6864, 0.1718], ["O", 0.6164, 0.5678, 0.5896], ["O", 0.4914, 0.3938, 0.4026], ["O", 0.8732, 0.3689, 0.3564], ["O", 0.4407, 0.2235, 0.5187], ["O", 0.3867, 0.1023, 0.9266], ["Nb", 0.7575, 0.7021, 0.3503], ["O", 0.1464, 0.1279, 0.3248], ["O", 0.06, 0.785, 0.3864], ["O", 0.9441, 0.6177, 0.7475], ["Nb", 0.1561, 0.8146, 0.0746], ["Nb", 0.3154, 0.5933, 0.9251], ["Ga", 0.6807, 0.4873, 0.1961], ["O", 0.6783, 0.5421, 0.3479], ["O", 0.4502, 0.7842, 0.0399], ["O", 0.9718, 0.0287, 0.4406], ["O", 0.8187, 0.4855, 0.1477], ["O", 0.8004, 0.935, 0.0567], ["O", 0.2909, 0.7161, 0.4113], ["Nb", 0.8211, 0.6249, 0.8398]]}, "run_times": ["r²SCAN and HSE06 on the channel's crystal in our DFT code (4 atoms): 11 s on 16 vCPUs (Intel Xeon).", "melt and quench of the insulator on the channel with PET-MAD, 10 runs (291 atoms): 817 to 1,413 s each on 16 vCPUs (AMD EPYC, Intel Xeon).", "r²SCAN relaxation of the stack in our DFT code, 10 runs (381 atoms): 419 to 1,259 s each on 16 vCPUs (AMD EPYC, Intel Xeon).", "melt, quench and vibrations of the glass with PET-MAD, on its energy's gradient, 6 runs (108 atoms): 2,719 to 3,807 s each on 4 vCPUs (AMD EPYC).", "r²SCAN relaxation of the glass in our DFT code, 6 runs (108 atoms): 128 to 1,104 s each on 16 vCPUs (AMD EPYC, Intel Xeon).", "levels of the glass in our DFT code, once with HSE06 and twice with dielectric-dependent PBE0, 6 runs (108 atoms): 348 to 615 s each on 16 vCPUs (AMD EPYC, Intel Xeon)."]}